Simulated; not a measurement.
{"formula": "CeB4", "space_group": "P4/mbm", "property": "an error bar on a formation energy", "method": {"name": "BEEF-vdW's ensemble, starting from the crystal as relaxed in r²SCAN", "program": "VASP 6.6.1", "settings": {"compare": "elements"}, "run_in": "BEEF-vdW", "as_run": ["Energies in BEEF-vdW, by VASP. Each spread is one standard deviation over its ensemble of functionals, with the structures and densities held.", "The crystal was relaxed again in BEEF-vdW, from its ground state's magnetic order, and its volume grew by 0.7%."], "by_quantity": ["formation energy: BEEF-vdW, with its ensemble's spread"], "in_general": "The crystal, its elements and competing phases are relaxed in BEEF-vdW, which has an ensemble of variants (Wellendorff et al., 2012). All variants are GGAs with the same dispersion, so their spread misses shared errors. Of our 124 nonmagnetic compounds, 65% had a measured enthalpy within one spread. BEEF-vdW's formation enthalpies averaged 0.18 eV per atom too shallow for insulators, 0.12 for carbides, nitrides and borides, and about right for intermetallics. VASP gives the energies, their parts, forces and stresses, and ASE makes the ensemble's members from the parts. Our own scripts step the structures to their minima, take differences between phases, and work out the members' spread and shares."}, "notes": ["Energies in BEEF-vdW, by VASP. Each spread is one standard deviation over its ensemble of functionals, with the structures and densities held.", "It wasn't set against any competing phase.", "All the ensemble's functionals are GGAs, so its spread leaves out what a U or exact exchange would do to d or f electrons with moments. Our 124 test compounds had no moments."], "structure": {"cell": {"a": 7.178, "c": 4.076}, "sites": [["Ce", "4g", 0.1866, 0.6866, 0], ["B", "4e", 0, 0, 0.2021], ["B", "4h", 0.4116, 0.9116, 0.5], ["B", "8j", 0.0386, 0.1756, 0.5]], "relaxed_in": "r²SCAN", "starting_structure": "a measured one from the Crystallography Open Database"}, "values": {"formation_energy_in_BEEF-vdW_in_eV_per_atom": -0.623, "spread_of_the_formation_energy_over_BEEF-vdW's_ensemble_in_eV_per_atom": 0.067}, "notes_on_the_results": {"notes": ["The crystal was relaxed again in BEEF-vdW, from its ground state's magnetic order, and its volume grew by 0.7%.", "Formation energy: −0.623 eV per atom, with a spread of 0.067, from fcc Ce (space group Fm-3m) and α-rhombohedral B (space group R-3m)."], "on_the_method": {"uncertainty_of_the_calculation": {"formation energy": "0.07 eV per atom"}}}, "run_times": {"this_calculation": ["VASP, BEEF-vdW single point, 2 runs (20 atoms, spin-polarised): 50 s (24 k-points, light settings) and 3.0 min (216 k-points) on 32 vCPUs.", "The learned potential PET-OMat, finite-difference Hessian to precondition DFT's relaxation (20 atoms): 11 s on 4 vCPUs (AMD EPYC).", "VASP, BEEF-vdW relaxation (20 atoms, 90 k-points, spin-polarised, 3 steps): 3.0 min on 32 vCPUs (Intel Xeon).", "VASP, BEEF-vdW single point with its error ensemble (20 atoms, 216 k-points, spin-polarised): 4.1 min on 32 vCPUs (AMD EPYC).", "VASP, BEEF-vdW single point with its error ensemble, 2 runs: 17 s (1 atom, 16×16×16 k-mesh) and 36 s (12 atoms, 6×6×6 k-mesh) on 16 vCPUs (AMD EPYC).", "Together these used 6.1 vCPU-hours."]}}